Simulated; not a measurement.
{"formula": "RhSbTe", "space_group": "Pca2_1", "property": "orbital make-up of the electronic states", "method": {"name": "r²SCAN, with Löwdin's projections of the states", "program": "our DFT code", "known_error": "In our tests on 61 crystals, our DFT code and VASP agreed within 0.05 eV on a centre and 1 point on a share nine times in ten, but another choice of orbitals often changes a share by 10 to 60% of itself, and typically moves a centre by 0.1 eV, or by 0.3 for an early metal's d and 0.7 for a metal's p."}, "notes": ["Our DFT code projects the states on free atoms' orbitals, made orthogonal by Löwdin's method, and our own script averages over energy, so counts and shares are approximate.", "A shell's centre is the mean energy of the middle 80% of its filled states, over all its element's atoms, and its marks are the means around their 10% and 90% points. Its count includes its share of the bonds, so a formally empty shell has one too.", "Energies are from the valence-band top, and states are counted down to −12 eV, or −17 for Sb 5s, Sb 5p, Te 5s and Te 5p. A shell may have gaps between its marks, so its centre is a mean and needn't be a level. Weight in a distant band can pull a mark far out, and the centre too.", "The shares of the highest filled and the lowest empty state are means over any states that are degenerate with them. Those within 0.3 eV can differ, since a flatter band nearby can outweigh that state.", "The rest of the states lies in shells that aren't named, such as most elements' outer s, or in no orbital, as between the atoms. Most metals' empty p shells aren't projected on, so their neighbours' counts and shares take in part of that weight.", "These states are calculated without spin–orbit coupling, which would split Sb 5p and Te 5p."], "caution": "The crystal's structure or ground state is in some doubt; see the notes after the results.", "values": {"filled_shells": {"Rh 4d": {"electrons_per_atom": 8.4, "centre_eV": -2.51, "lower_mark_eV": -4.6, "upper_mark_eV": -1.2}, "Sb 5s": {"electrons_per_atom": 1.7, "centre_eV": -9.18, "lower_mark_eV": -11.4, "upper_mark_eV": -4.9}, "Sb 5p": {"electrons_per_atom": 3.1, "centre_eV": -3.1, "lower_mark_eV": -6.7, "upper_mark_eV": -0.8}, "Te 5s": {"electrons_per_atom": 1.8, "centre_eV": -11.64, "lower_mark_eV": -12.9, "upper_mark_eV": -6.9}, "Te 5p": {"electrons_per_atom": 4.1, "centre_eV": -3.4, "lower_mark_eV": -6.1, "upper_mark_eV": -0.8}}, "shares_within_0.3_eV_of_the_valence_band_top_percent": {"Te 5p": 43, "Sb 5p": 34, "Rh 4d": 15, "Sb 5s": 1, "Te 5s": 1, "the rest": 6}, "shares_within_0.3_eV_of_the_conduction_band_bottom_percent": {"Rh 4d": 46, "Te 5p": 23, "Sb 5p": 15, "Sb 5s": 9, "Te 5s": 4, "the rest": 4}, "shares_of_the_highest_filled_state_percent": {"Te 5p": 46, "Sb 5p": 36, "Rh 4d": 11, "Sb 5s": 1, "Te 5s": 1, "the rest": 6}, "shares_of_the_lowest_empty_state_percent": {"Rh 4d": 44, "Te 5p": 35, "Sb 5s": 9, "Sb 5p": 5, "Te 5s": 2, "the rest": 4}}, "structure": {"cell": {"a": 6.448, "b": 6.459, "c": 6.443}, "sites": [["Rh", "4a", 0.0033, 0.2466, 0], ["Sb", "4a", 0.1278, 0.1199, 0.371], ["Te", "4a", 0.1249, 0.6271, 0.1235]], "relaxed_in": "r²SCAN", "starting_structure": "a calculated one from the Alexandria database"}, "ground_state": {"method": "r²SCAN", "program": "our DFT code", "energy_above_hull_meV_per_atom": 0, "magnetic_order": "none"}, "notes_on_the_results": {"notes": ["The remaining notes are on the crystal's structure and ground state.", "Without spin–orbit coupling, a narrow gap in r²SCAN of a compound of Sb, Te, Hg or Tl can be too wide as well as too narrow."]}, "run_times": {"this_property": ["Our DFT code, r²SCAN single point with density of states (12 atoms, 5×5×5 k-mesh, 9×9×9 k-mesh for the density of states): 50 s on 16 vCPUs (AMD EPYC)."]}}